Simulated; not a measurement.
{"formula": "Nd3Ga3Ge2O10S3", "space_group": "P-62c", "property": "the gap in a hybrid whose share of exact exchange follows the crystal's screening", "method": {"name": "a dielectric-dependent hybrid, starting from the crystal as relaxed in r²SCAN", "program": "dft", "run_in": "DD-r²SCANH", "in_general": "DD-r²SCANH is r²SCAN with a share 1/ε∞ of exact exchange at every range. Elements beyond Ni bring spin–orbit coupling, except beside some lanthanides. Zero-point motion, narrowing wide gaps by up to 1 eV, is omitted. Allowing for both, over 39 solids (Riemelmoser et al., 2026, Nat. Commun. 17, 8323) its mean error was 0.1 eV for gaps under 4.5 eV and 0.4 above. HSE06 rivals it only below 2 eV. The DFT code gives the permittivity and the levels, and our own scripts find the band edges among them.", "caveats": ["This hybrid has no fitted number, but its authors chose r²SCAN as its base by agreement with measured band gaps, and this crystal may have been among those compared.", "The starting structure is from Yan et al., Dalton Transactions, 2025, doi:10.1039/d5dt01100k, with one misprinted coordinate corrected.", "Our PAW files hold the 4f electrons of Nd in the core, as those of a trivalent ion, so its 4f moments and levels are left out unless a method treats that shell by name."]}, "notes": ["The DFT code calculated the crystal as relaxed in r²SCAN, with no atom moved, in the dielectric-dependent hybrid DD-r²SCANH, which here is r²SCAN with 23.8% exact exchange at every range.", "The 4f electrons of Nd are held in the core, so this is the gap between the other bands, and any 4f level inside it is missed. The hybrid's stated error wasn't measured on such crystals.", "The DFT code can't include spin–orbit coupling with that core."], "values": {"band_gap_by_DD-r²SCANH_in_eV": 5.56, "excess_of_the_least_direct_gap_over_the_band_gap_by_DD-r²SCANH_in_eV": null, "electronic_permittivity_by_r²SCAN": 4.2}, "structure": {"cell": {"a": 10.06, "c": 7.357}, "sites": [["Nd", "6h", 0.0305, 0.3857, 0.25], ["Ga", "6g", 0.8096, 0, 0], ["Ge", "4f", "1/3", "2/3", 0.0065], ["O", "2c", "1/3", "2/3", 0.25], ["O", "6g", 0.1778, 0, 0], ["O", "12i", 0.159, 0.5034, 0.5371], ["S", "6h", 0.0203, 0.6917, 0.25]], "relaxed_in": "r²SCAN", "starting_structure": "a measured one, from a paper's table"}, "notes_on_the_results": {"notes": ["That share is the inverse of the electronic permittivity, which by perturbation theory in r²SCAN is 4.20, the mean of the principal values 4.05, 4.05 and 4.49.", "Band gap in DD-r²SCANH, without spin–orbit coupling: 5.56 eV. Whether it is direct is left open, since the calculated cell is nearly 2 copies of a smaller one, whose bands it folds together."]}, "run_times": {"this_calculation": ["r²SCAN DFPT permittivity and Born charges with their ground state (42 atoms, 3×3×3 k-mesh, 6×6×6 k-mesh for the field's response in a reduced basis): 6.7 min on 16 vCPUs (AMD EPYC).", "r²SCAN-based global hybrid single point with band energies (42 atoms, 12 k-points, bands at 4 k-points): 4.2 min on 16 vCPUs (AMD EPYC).", "Together these used 2.9 vCPU-hours."]}}